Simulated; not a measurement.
{"formula": "Cu2P8Se3Br2", "space_group": "Pbcm", "property": "electric field gradients and quadrupole couplings", "method": {"name": "r²SCAN+rVV10", "program": "dft", "known_error": "In our tests on 74 crystals, 83 quadrupole couplings of various elements lay typically 10% from the measured ones, and within 25% four times in five, though small ones can be far off."}, "notes": ["The gradients are for atoms at rest. Vzz is the tensor's principal value of largest size. A coupling is the size of eQVzz/h, for the isotope's tabulated quadrupole moment Q (Stone, IAEA, INDC(NDS)-0833, 2021). A site's number counts its element's sites in the structure's order.", "The remaining notes are on the crystal's structure and ground state.", "r²SCAN+rVV10 puts Cu's and Ag's filled d levels too high, so such a compound's gap is typically 0.6 to 1.1 eV too narrow, and can close."], "values": {"sites": {"Cu1": {"Vzz_1e21_V_per_m2": 2.18, "asymmetry": 0.48, "Vzz_axis": "at 68° to its shortest bond (to P)", "isotope": "63Cu", "quadrupole_coupling_size_MHz": 11.6, "highest_NQR_line_MHz": 6.01}, "Cu2": {"Vzz_1e21_V_per_m2": 2.2, "asymmetry": 0.48, "Vzz_axis": "at 73° to its shortest bond (to P)", "isotope": "63Cu", "quadrupole_coupling_size_MHz": 11.7, "highest_NQR_line_MHz": 6.08}, "P1": {"Vzz_1e21_V_per_m2": -10.2, "asymmetry": 0.36}, "P2": {"Vzz_1e21_V_per_m2": -9.63, "asymmetry": 0.37}, "P3": {"Vzz_1e21_V_per_m2": -8.64, "asymmetry": 0.07}, "P4": {"Vzz_1e21_V_per_m2": -10.7, "asymmetry": 0.32}, "Se1": {"Vzz_1e21_V_per_m2": -51.9, "asymmetry": 0.4}, "Se2": {"Vzz_1e21_V_per_m2": -50.8, "asymmetry": 0.54}, "Br1": {"Vzz_1e21_V_per_m2": -17.2, "asymmetry": 0.34, "isotope": "79Br", "quadrupole_coupling_size_MHz": 128, "highest_NQR_line_MHz": 65.4}, "Br2": {"Vzz_1e21_V_per_m2": -16.5, "asymmetry": 0.52, "isotope": "79Br", "quadrupole_coupling_size_MHz": 123, "highest_NQR_line_MHz": 64.4}}}, "structure": {"cell": {"a": 8.744, "b": 11.975, "c": 13.778}, "sites": [["Cu", "4d", 0.0107, 0.1271, 0.25], ["Cu", "4d", 0.2049, 0.4247, 0.25], ["P", "8e", 0.0858, 0.1944, 0.1088], ["P", "8e", 0.1999, 0.0639, 0.0226], ["P", "8e", 0.2526, 0.1615, 0.6118], ["P", "8e", 0.477, 0.2423, 0.58], ["Se", "4c", 0.9074, 0.25, 0], ["Se", "8e", 0.4199, 0.0765, 0.1112], ["Br", "4d", 0.0838, 0.9267, 0.25], ["Br", "4d", 0.2684, 0.6227, 0.25]], "relaxed_in": "r²SCAN+rVV10", "starting_structure": "a measured one from the Crystallography Open Database"}, "ground_state": {"method": "r²SCAN+rVV10", "program": "dft", "energy_above_hull_meV_per_atom": 0, "magnetic_order": "none"}, "notes_on_the_results": {"notes": ["By Löwdin's projections, Cu1's d orbitals hold 9.75 electrons, and dxy + dx²−y² − (dxz + dyz)/2 − dz² is 0.00, with z along the axis of Vzz; Cu2's d orbitals hold 9.76 electrons, and dxy + dx²−y² − (dxz + dyz)/2 − dz² is −0.03, with z along the axis of Vzz. These counts move charge from anions to cations, so they compare only between sites with like neighbours, and to about 0.03 electron. A positive imbalance makes Vzz more positive, but uneven p orbitals, which aren't counted, often outweigh it."]}, "run_times": {"this_property": ["r²SCAN+rVV10 single point with electric field gradients (60 atoms, 36 k-points): 47 s on 16 vCPUs (AMD EPYC).", "r²SCAN+rVV10 single point (60 atoms, 36 k-points): 70 s on 16 vCPUs (AMD EPYC).", "Together these used 31 vCPU-minutes."]}}